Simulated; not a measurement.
{"formula": "CsCdAsS3", "space_group": "P2_1/c", "property": "spin–orbit splittings at the band edges", "method": {"name": "r²SCAN with spin–orbit coupling", "program": "dft", "known_error": "In our tests on 11 semiconductors with no atom heavier than tellurium, r²SCAN's split-off energies were typically 5% under the measured ones (in Carrier and Wei, arXiv:cond-mat/0403409), while its gaps are usually too narrow, and its spin splittings have had only one test against measurement (Sakano et al., arXiv:1205.3005)."}, "notes": ["The bands, and so the gap, were made self-consistent with spin–orbit coupling, with no atom moved.", "The crystal has an inversion, which with time reversal keeps every level twofold, so no band's spins are split.", "Coordinates of k are in the reciprocal axes of the conventional cell.", "The remaining notes are on the crystal's structure and ground state.", "The gap in r²SCAN+rVV10 is typically 20 to 30% too narrow, by our tests."], "structure": {"cell": {"a": 10.201, "b": 6.622, "c": 13.987, "beta": 131.75}, "sites": [["Cs", "4e", 0.105, 0.201, 0.1792], ["Cd", "4e", 0.4852, 0.1812, 0.1446], ["As", "4e", 0.4043, 0.659, 0.0368], ["S", "4e", 0.2226, 0.0962, 0.4812], ["S", "4e", 0.2661, 0.6739, 0.3531], ["S", "4e", 0.34, 0.6379, 0.6343]], "relaxed_in": "r²SCAN+rVV10", "starting_structure": "a measured one from the Crystallography Open Database"}, "values": {"r²SCAN_gap_without_the_coupling_eV": 2.94, "r²SCAN_gap_with_the_coupling_eV": 2.93, "valence_top_at": "Γ", "conduction_bottom_at": "zone-boundary point k = (0, 0.5, 0.5)", "valence_spin_splitting_meV": 0, "valence_spin_splitting_coefficient_α_eV_Å": 0, "conduction_spin_splitting_meV": 0, "conduction_spin_splitting_coefficient_α_eV_Å": 0}, "ground_state": {"method": "r²SCAN+rVV10", "program": "dft", "energy_above_hull_meV_per_atom": 0, "magnetic_order": "none"}, "notes_on_the_results": {"notes": ["Without the coupling, neither edge is a threefold level that lies clear of the other bands, so no split-off energy is given."]}, "run_times": {"this_property": ["r²SCAN single point (24 atoms, 18 k-points): 21 s on 4 vCPUs (AMD EPYC).", "r²SCAN single point (24 atoms, 54 k-points): 12 s on 16 vCPUs (AMD EPYC).", "r²SCAN single point with band energies, 6 runs (24 atoms, 18 k-points): from 11 s (bands at 15 k-points) to 25 s (bands at 59 k-points) on 16 vCPUs (AMD EPYC), summing to 1.7 min.", "r²SCAN+SOC single point with band energies (24 atoms, 18 k-points, with a search for the band edges over many further k-points): 43 s on 16 vCPUs (AMD EPYC).", "Together these used 43 vCPU-minutes."]}}